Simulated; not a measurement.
{"formula": "ScPO4", "space_group": "I4_1/amd", "property": "the optical frequencies, with the atoms that move in each", "method": {"name": "lattice dynamics at Γ, starting from the crystal as relaxed in HSE06+D3", "program": "our DFT code", "run_in": "HSE06+D3", "as_run": ["Our DFT code calculated the vibrations at Γ by perturbation theory in HSE06+D3, for the relaxed crystal. The force constants come from a coarser k-mesh than usual, and are corrected by the change that r²SCAN shows between the two."], "in_general": "The harmonic frequencies at the zone centre of the primitive cell are calculated in the ground state's own method and magnetic order, for a metal or an insulator. They leave out the longitudinal shift, anharmonicity and the rest of the zone, so they can't show that a crystal is stable. Against 15 or more crystals' measurements, r²SCAN's and HSE06's highest frequency was typically 2 or 3% off, more if soft. Our DFT code gives the force constants, or VASP the forces on displaced atoms, from which our own scripts take them. The scripts impose the crystal's symmetry and the acoustic sum rule, and find the modes."}, "notes": ["Our DFT code calculated the vibrations at Γ by perturbation theory in HSE06+D3, for the relaxed crystal. The force constants come from a coarser k-mesh than usual, and are corrected by the change that r²SCAN shows between the two."], "values": {"lowest_optical_vibration_at_Γ_in_cm⁻¹": 122, "highest_vibration_at_Γ_without_the_longitudinal_shift_in_cm⁻¹": 1116}, "structure": {"origin_choice": 2, "cell": {"a": 6.541, "c": 5.758}, "sites": [["Sc", "4a", 0, 0.75, 0.125], ["P", "4b", 0, 0.25, 0.375], ["O", "16h", 0, 0.0693, 0.2062]], "relaxed_in": "HSE06+D3", "starting_structure": "a measured one from the Crystallography Open Database"}, "notes_on_the_results": {"notes": ["Optical vibrations at Γ in cm⁻¹, each with the element that has the largest share of its kinetic energy: 122 (100% O), 186 (×2, 89% O), 235 (×2, 50% Sc), 247 (86% Sc), 263 (100% O), 284 (×2, 64% Sc), 324 (100% O), 331 (60% Sc), 341 (×2, 45% O), 354 (62% O), 361 (×2, 96% O), 441 (100% O), 479 (100% O), 509 (×2, 69% O), 575 (100% O), 599 (×2, 75% O), 654 (59% O), 677 (70% O), 1022 (×2, 60% O), 1030 (100% O), 1052 (100% O), 1070 (×2, 61% O), 1108 (56% O), 1116 (62% O). In a polar crystal these are the transverse frequencies.", "Each element's frequency in cm⁻¹, if one of its atoms moved in every primitive cell, all in step, with the other atoms held, as a root mean square over sites and directions: Sc 288, P 755 and O 622. The root mean square of all the frequencies at Γ, with the three acoustic ones as zero, is 606 cm⁻¹."]}, "run_times": {"this_calculation": ["Our DFT code, HSE06+D3 DFPT Γ-point phonons with their ground state (12 atoms, 4×4×4 k-mesh): 2.1 min on 16 vCPUs (Intel Xeon).", "Our DFT code, r²SCAN DFPT Γ-point phonons with their ground state, 2 runs (12 atoms): 21 s (72 k-points) and 22 s (4×4×4 k-mesh) on 16 vCPUs (Intel Xeon).", "Together these used 45 vCPU-minutes."]}}